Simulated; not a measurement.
{"formula": "HfO2", "space_group": "P2_1/c", "property": "core-level shift in X-ray photoemission", "of": {"line": "Hf 4f", "reference": "hafnium, in space group 194"}, "method": {"name": "r²SCAN without spin–orbit coupling, with a core electron taken out of one atom in a supercell of 48 atoms, and the valence electrons relaxed (ΔSCF). Our own script subtracts the reference crystal's result", "program": "VASP 6.6.1, with our DFT code and pydefect 0.10.1 for a charged supercell's images", "known_error": "In our tests on 16 lines of oxides with a gap, 11 shifts were 0.4 to 1.5 eV above the measured ones, by 1.1 on average, and the others, which were Ti's and those of the narrow-gap Bi₂O₂Se, were up to 0.8 below them."}, "notes": ["The hole leaves the supercell charged. The screening part includes a correction of +0.56 eV for its periodic images, with the electrons' permittivity of 4.3 to 4.7 that our DFT code gives in r²SCAN.", "Counted from the valence band's top, as the known error's measurements of such crystals are too, a shift tells as much of that top as of the atom's charge. Counted from the Fermi level, as most spectra are, the line would lie higher by up to that top's real distance from the conduction band. The top is r²SCAN's, whose error differs between kinds of state, so a small shift between two crystals with unlike tops may be the functional's.", "A positive shift is a higher binding energy than the reference's. The initial-state part is from the level's depth in the ground state, and the screening part is positive where the hole is screened less well than in the reference. Satellites, vibrations and surfaces are left out.", "The level's depth is from the crystal's own cell, and the screening part from two runs of the supercell with the same settings, with the hole and without. There the hole's atom is a species of its own, and the others may have softer PAW files.", "The reference was calculated at its measured structure.", "The remaining notes are on the crystal's structure and ground state.", "The gap in r²SCAN is typically 20 to 30% too narrow, by our tests."], "structure": {"cell": {"a": 5.115, "b": 5.181, "c": 5.296, "beta": 99.48}, "sites": [["Hf", "4e", 0.2238, 0.0419, 0.2918], ["O", "4e", 0.0519, 0.7424, 0.5216], ["O", "4e", 0.4302, 0.1667, 0.6556]], "relaxed_in": "r²SCAN", "starting_structure": "a measured one from the Crystallography Open Database"}, "values": {"binding_energy_from_the_valence_band_top_eV": 14.33, "binding_energy_shift_eV": 0.13, "initial_state_part_eV": -1.83, "screening_part_eV": 1.95, "counted_from": "the valence band's top", "reference_counted_from": "the Fermi level"}, "ground_state": {"method": "r²SCAN", "program": "our DFT code", "energy_above_hull_meV_per_atom": 0, "magnetic_order": "none"}, "run_times": {"this_property": ["Our DFT code, r²SCAN DFPT permittivity and Born charges with their ground state (12 atoms, 72 k-points, further k-points of its own for the field's response): 16 s on 4 vCPUs (AMD EPYC 9R45).", "pydefect, image-charge correction: 2 s on 4 vCPUs (AMD EPYC).", "Its runs, timed or not, include those on its reference."]}}